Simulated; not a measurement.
{"formula": "BaCaZnBi2", "space_group": "Cmc2_1", "property": "Raman spectrum", "method": {"name": "harmonic modes at Γ, from force constants by displacements in r²SCAN+rVV10, and Born charges and Raman tensors by perturbation theory in r²SCAN, with Placzek's formula for a powder's areas at 532 nm and 300 K, off resonance", "program": "The DFT code, with our own scripts for the modes, their symmetries and their areas", "known_error": "In our tests on 40 insulators, half of 110 measured Raman lines were met within 1.4%, and nine in ten within 7%."}, "notes": ["Strongest means of largest area. Widths aren't calculated, and a narrow line may stand taller.", "Only a few kinds of bond are examined in naming a mode's motion, so it may also stretch others.", "Polar modes are given at their transverse frequencies, with only the Raman area that is scattered within about 15 cm⁻¹ of those. Their longitudinal and oblique waves scatter at other frequencies, and are left out of the lines, the total and the shares.", "The vibrations are calculated without spin–orbit coupling, which can shift them with such heavy atoms.", "Stability away from Γ wasn't calculated.", "The remaining notes are on the crystal's structure and ground state.", "Without spin–orbit coupling, the gap in r²SCAN+rVV10 of a compound of Pb, Bi or Po can be far wider than the real one, as it is in PbTe and Bi₂Te₃.", "With spin–orbit coupling a gap in r²SCAN+rVV10 is usually too narrow, so it needn't be nearer the real one than the gap without."], "caution": "Some of these results are doubtful; see the notes after them.", "structure": {"cell": {"a": 4.746, "b": 18.498, "c": 7.447}, "sites": [["Ba", "4a", 0, 0.2022, 0], ["Ca", "4a", 0, 0.014, 0.284], ["Zn", "4a", 0, 0.4122, 0.1273], ["Bi", "4a", 0, 0.1582, 0.5231], ["Bi", "4a", 0, 0.4384, 0.5095]], "relaxed_in": "r²SCAN+rVV10", "starting_structure": "a calculated one from the Open Quantum Materials Database"}, "values": {"lines_allowed_by_symmetry": 27, "strongest_line_cm-1": null, "strongest_line_percent_of_area": null, "strongest_line_efficiency_1e-9_per_cm_per_sr": null, "total_efficiency_1e-9_per_cm_per_sr": null, "lines": [{"frequency_cm-1": 44, "symmetry": "A1", "area_percent_of_strongest": null, "kinetic_energy_and_motion": "Ba 52%, Bi 34%"}, {"frequency_cm-1": 45, "symmetry": "A2", "area_percent_of_strongest": null, "kinetic_energy_and_motion": "Bi 63%, Ba 23%"}, {"frequency_cm-1": 46, "symmetry": "A1", "area_percent_of_strongest": null, "kinetic_energy_and_motion": "Bi 67%, Ba 20%"}, {"frequency_cm-1": 48, "symmetry": "B2", "area_percent_of_strongest": null, "kinetic_energy_and_motion": "Bi 76%, Ba 19%"}, {"frequency_cm-1": 63, "symmetry": "A1", "area_percent_of_strongest": null, "kinetic_energy_and_motion": "Bi 62%, Ba 26%"}, {"frequency_cm-1": 64, "symmetry": "B1", "area_percent_of_strongest": null, "kinetic_energy_and_motion": "Bi 88%"}, {"frequency_cm-1": 68, "symmetry": "B2", "area_percent_of_strongest": null, "kinetic_energy_and_motion": "Bi 51%, Zn 27%, Ba 22%"}, {"frequency_cm-1": 69, "symmetry": "A2", "area_percent_of_strongest": null, "kinetic_energy_and_motion": "Bi 52%, Ba 39%"}, {"frequency_cm-1": 75, "symmetry": "B1", "area_percent_of_strongest": null, "kinetic_energy_and_motion": "Ba 76%"}, {"frequency_cm-1": 80, "symmetry": "A1", "area_percent_of_strongest": null, "kinetic_energy_and_motion": "Bi 74%, Zn 20%"}, {"frequency_cm-1": 83, "symmetry": "B2", "area_percent_of_strongest": null, "kinetic_energy_and_motion": "Ba 58%, Bi 35%"}, {"frequency_cm-1": 89, "symmetry": "B2", "area_percent_of_strongest": null, "kinetic_energy_and_motion": "Bi 92%"}, {"frequency_cm-1": 92, "symmetry": "A2", "area_percent_of_strongest": null, "kinetic_energy_and_motion": "Bi 61%, Ba 37%"}, {"frequency_cm-1": 92, "symmetry": "A1", "area_percent_of_strongest": null, "kinetic_energy_and_motion": "Ba 53%, Zn 27%, Bi 18%"}, {"frequency_cm-1": 98, "symmetry": "B2", "area_percent_of_strongest": null, "kinetic_energy_and_motion": "Ba 70%, Bi 29%"}, {"frequency_cm-1": 105, "symmetry": "A1", "area_percent_of_strongest": null, "kinetic_energy_and_motion": "Bi 48%, Ba 26%, Zn 25%; stretches Zn–Bi"}, {"frequency_cm-1": 107, "symmetry": "B2", "area_percent_of_strongest": null, "kinetic_energy_and_motion": "Zn 62%, Bi 34%; stretches Zn–Bi"}, {"frequency_cm-1": 123, "symmetry": "A1", "area_percent_of_strongest": null, "kinetic_energy_and_motion": "Zn 43%, Ca 42%; stretches Zn–Bi"}, {"frequency_cm-1": 133, "symmetry": "A2", "area_percent_of_strongest": null, "kinetic_energy_and_motion": "Zn 59%, Bi 21%, Ca 19%; stretches Zn–Bi"}, {"frequency_cm-1": 136, "symmetry": "B1", "area_percent_of_strongest": null, "kinetic_energy_and_motion": "Zn 67%, Bi 26%; stretches Zn–Bi"}, {"frequency_cm-1": 141, "symmetry": "B2", "area_percent_of_strongest": null, "kinetic_energy_and_motion": "Zn 86%; stretches Zn–Bi"}, {"frequency_cm-1": 154, "symmetry": "A1", "area_percent_of_strongest": null, "kinetic_energy_and_motion": "Ca 52%, Zn 37%"}, {"frequency_cm-1": 165, "symmetry": "A2", "area_percent_of_strongest": null, "kinetic_energy_and_motion": "Ca 80%, Zn 18%"}, {"frequency_cm-1": 166, "symmetry": "B2", "area_percent_of_strongest": null, "kinetic_energy_and_motion": "Ca 90%"}, {"frequency_cm-1": 166, "symmetry": "A1", "area_percent_of_strongest": null, "kinetic_energy_and_motion": "Ca 81%"}, {"frequency_cm-1": 179, "symmetry": "B1", "area_percent_of_strongest": null, "kinetic_energy_and_motion": "Ca 81%"}, {"frequency_cm-1": 220, "symmetry": "B2", "area_percent_of_strongest": null, "kinetic_energy_and_motion": "Ca 96%"}], "optical_modes_by_where_symmetry_allows_them": {"Raman": "5A2", "Raman and infrared": "9A1 + 4B1 + 9B2"}, "mean_electronic_permittivity": 13.97}, "ground_state": {"method": "r²SCAN+rVV10", "program": "dft", "energy_above_hull_meV_per_atom": 0, "magnetic_order": "none"}, "notes_on_the_results": {"notes": ["In r²SCAN+rVV10 the crystal has almost no gap, so any laser would be in resonance.", "In r²SCAN+rVV10 the least direct gap is only 0.41 eV, under our limit of 0.7 eV, below which a response of third order depends strongly on the gap, and may not be converged. So the lines' areas are unsettled, and nothing that rests on them counts as a value.", "Its lines under 50 cm⁻¹ aren't counted among the strongest, in the shares or in the efficiencies. They lie close to the laser's own line, and their areas go nearly as the inverse square of an unsure frequency. As calculated, and in percent of the strongest line above 50 cm⁻¹, those areas are 15 at 44, 10 at 45, 47 at 46 and under 1 at 48 cm⁻¹.", "By the unsettled areas, the line of largest area above 50 cm⁻¹, at 123 cm⁻¹ and of symmetry A1, has an efficiency of 31747 × 10⁻⁹ per cm and steradian, and 27% of the area of all the transverse lines above 50 cm⁻¹. Together, they have 118838 × 10⁻⁹ per cm and steradian.", "The line at 166 cm⁻¹ is 70% as strong as the strongest, so the calculation's error could make them change places.", "In the vibration at 123 cm⁻¹, with the largest move of an atom taken as 0.1 Å, the first-order changes of length include −0.05 to +0.07 Å for Zn–Bi (2.82 to 2.90 Å long, and changing most at 2.89), −0.11 to +0.11 Å for Ca–Bi (3.21 to 3.73 Å long, and changing most at 3.21) and −0.03 to +0.03 Å for Ba–Bi (3.51 to 3.98 Å long, and changing most at 3.98).", "For the three strongest lines above 50 cm⁻¹ by the unsettled areas, the sites with at least 15% of the kinetic energy are: Zn (43%) and Ca (42%) in the A1 line at 123 cm⁻¹; Ca (81%) in the A1 line at 166 cm⁻¹; Bi1 (53%) and Ba (26%) in the A1 line at 63 cm⁻¹. An element's sites are numbered in the structure's order.", "With a least direct gap of only 0.41 eV in r²SCAN+rVV10, the Raman strengths are rough, and in our test a gap of 1.2 eV gave ZnO the wrong strongest line. They grow fast as a gap narrows, so any error in the gap shows in them, and a laser of 2.33 eV that is near the real gap, or above it, gives other strengths, by resonance.", "Spin–orbit coupling, which this spectrum leaves out, closes the crystal's calculated gap, and if it closes the real one these values don't hold.", "The remaining notes are on the crystal's structure and ground state.", "Spin–orbit coupling takes the ground state's density of states at the Fermi level from 0.00 to 0.03 per eV per atom."]}, "run_times": {"this_property": ["r²SCAN+rVV10 finite-difference Γ-point phonons with their ground state (10 atoms, 144 k-points): 6.3 min on 16 vCPUs (Intel Xeon).", "r²SCAN DFPT permittivity and Born charges with their ground state (10 atoms, 144 k-points, 432-point k-mesh for the density and further k-points of its own for the field's response): 68 s on 16 vCPUs (AMD EPYC).", "r²SCAN DFPT Raman tensors and χ⁽²⁾ with their ground state (10 atoms, 75 k-points, 486-point k-mesh for the density and further k-points of its own for the field's response): 55 min on 16 vCPUs (Intel Xeon).", "Together these used 17 vCPU-hours."]}}